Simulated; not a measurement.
{"formula": "MgCO3", "space_group": "R-3c", "property": "doping limits", "method": {"name": "r²SCAN supercells of the charged native defects, at one k-point, corrected for their size, and set against HSE06's band edges", "program": "VASP 6.6.1, with our DFT code for the band edges and the permittivity, and pydefect 0.10.1 for the correction", "known_error": "Where two crystals' limits differed by 0.75 eV or more, the one with the lower value had reached the higher measured carrier density in 26 of 26 p-type pairs, mostly against three oxides, and 36 of 47 n-type ones, and in wide gaps the limits can be too hopeful by 0.7 eV or more."}, "notes": ["The limits are from vacancies of Mg, C and O; the vacancy of a whole CO₃ ion; interstitial Mg, C and O; the antisites O on Mg, O on C, Mg on O and C on O. Net charges are in brackets, with any spin. With its electrons paired, each is taken at its usual charges, or, if it has none, at growing charges of both signs, up to one that is too great for it, and beyond 4 only as far as its ions' full charges lead. Unpaired electrons are tried where one of those states has a level for them. A listed state needn't be the defect's stable one anywhere in the gap, and at a high charge may include carriers that the host traps beside it. No molecular ion was calculated as an interstitial. The supercell has 110 atoms, and its images lie 10.3 Å apart. There, at one mean-value k-point, away from Γ, VASP relaxed 73 defect structures with PBEsol, and then, with r²SCAN, each defect's best at each charge that it held. A relaxation stops, often at its first step in the second functional, once it is predicted to gain under 4 meV more in the first or 8 meV in the second, and that gain is counted. One that runs out of steps may have up to 50 meV left. The size correction (after Kumagai and Oba) uses a static permittivity of 5.5 to 7.1 by axis.", "A limit is the Fermi level at which the first of these native defects costs nothing, and says nothing of whether a dopant dissolves or is shallow.", "The remaining notes are on the crystal's structure and ground state.", "The gap in r²SCAN is typically 20 to 30% too narrow, by our tests."], "caution": "Some of these results are doubtful; see the notes after them.", "values": {"host_band_gap_eV": 7.16, "p_type_limit_above_valence_band_eV": 0.53, "n_type_limit_below_conduction_band_eV": 1.86, "growth_for_these_limits": "the best for each doping", "are_only_lower_bounds": true}, "structure": {"cell": {"a": 4.636, "c": 14.949}, "sites": [["Mg", "6b", 0, 0, 0], ["C", "6a", 0, 0, 0.25], ["O", "18e", 0.277, 0, 0.25]], "relaxed_in": "r²SCAN", "starting_structure": "a measured one from the Crystallography Open Database"}, "ground_state": {"method": "r²SCAN", "program": "our DFT code", "energy_above_hull_meV_per_atom": 0, "magnetic_order": "none"}, "notes_on_the_results": {"notes": ["Aligned by the mean electrostatic potential, HSE06's valence-band top lies 0.94 eV below r²SCAN's, and its conduction-band bottom 0.44 eV above r²SCAN's, whose gap is 5.78 eV with the supercell's settings. The chemical potentials are bounded by the crystal's competing phases, calculated in our DFT code with r²SCAN at 0 K, and by O₂ at 1000 K and 1 bar, with free energies from CODATA and the NIST-JANAF tables. Any lower form of its own formula is ignored.", "p-type limit: 0.53 eV, counted from the valence-band top into the gap. With the Fermi level there, the CO₃ vacancy (2+) costs nothing. This is in the growth that favours p-type doping most, with chemical potentials, counted from the elements at 0 K, of −5.86 eV for Mg, −1.89 eV for C and −1.10 eV for O, in equilibrium with O₂ gas at 1000 K and 1 bar and solid CO₂ from the Materials Project.", "In that growth, with the Fermi level at the valence-band top, the formation energies, in the order in which the donors would pin it, are −1.06 eV for the CO₃ vacancy (2+), −0.76 eV for the O vacancy (2+), 1.89 eV for interstitial C (4+), 0.97 eV for interstitial Mg (2+), 2.26 eV for Mg on O (4+), 2.29 eV for C on O (4+), 2.79 eV for interstitial C (3+, spin 1/2), 2.95 eV for C on O (3+, spin 1/2), 3.50 eV for Mg on O (3+, spin 1/2), 1.32 eV for the O vacancy (+, spin 1/2), 3.67 eV for C on O (2+), 4.49 eV for Mg on O (2+), 5.16 eV for O on Mg (2+, spin 2), 5.25 eV for O on C (2+), 3.72 eV for the CO₃ vacancy (+, spin 1/2), 4.23 eV for interstitial Mg (+, spin 1/2), 5.27 eV for O on C (+, spin 1/2), 5.57 eV for O on Mg (+, spin 3/2), 5.69 eV for C on O (+, spin 1/2) and 8.30 eV for Mg on O (+, spin 1/2). Around the CO₃ vacancy (2+), its 6 nearest Mg (at first 2.95 Å away) move about 0.2 Å outwards, counted from where the ion's middle was.", "n-type limit: 1.86 eV, counted from the conduction-band bottom into the gap. With the Fermi level there, the Mg vacancy (2−) costs nothing. This is in the growth that favours n-type doping most, with chemical potentials, counted from the elements at 0 K, of −3.39 eV for Mg, 0.00 eV for C and −2.55 eV for O, in equilibrium with elemental C and solid MgO from the Materials Project.", "In that growth, with the Fermi level at the conduction-band bottom, the formation energies, in the order in which the acceptors would pin it, are −3.71 eV for the Mg vacancy (2−), −1.38 eV for interstitial O (2−), −1.71 eV for the C vacancy (4−), 1.18 eV for O on C (4−), 1.57 eV for C on O (2−), 2.93 eV for O on C (3−, spin 1/2), 2.16 eV for O on Mg (2−), 1.27 eV for the Mg vacancy (−, spin 1/2), 4.07 eV for O on C (2−), 2.17 eV for interstitial O (−, spin 1/2), 3.56 eV for C on O (−, spin 1/2), 9.42 eV for Mg on O (2−), 5.37 eV for O on Mg (−, spin 1/2), 7.30 eV for O on C (−, spin 1/2) and 9.51 eV for Mg on O (−, spin 1/2). For the C vacancy (3−) there is only a rough estimate from PBEsol, by which it would pin the Fermi level later. Around the Mg vacancy (2−), its 6 nearest O (at first 2.10 Å away) move about 0.15 Å outwards.", "HSE06 often falls short in a gap this wide. DD-RSH-CAM, a hybrid whose exact exchange follows the crystal's screening in r²SCAN, puts the band edges 10.1 eV apart, by our DFT code and without spin–orbit coupling. In oxides that is often 0.5 eV or more too wide. With its edges in place of HSE06's, the same defects would give a p-type limit of 2.46 eV and an n-type limit of 2.91 eV. That can't be trusted across so large a difference, but the limits from HSE06 are probably too hopeful.", "O on Mg (4+), O on Mg (3+), O on C (4+), O on C (3+), C on O (6+) and C on O (5+) are left out, since each doesn't hold that charge here, and takes electrons from the valence band or from distant atoms. O on Mg (4−), O on Mg (3−), O on C (6−), O on C (5−), Mg on O (4−), Mg on O (3−), C on O (4−) and C on O (3−) are left out, since each doesn't hold that charge here, and gives electrons to the conduction band or to distant atoms. Whether a defect holds a charge was tested only in PBEsol or r²SCAN, so a state that is left out might be held with the Fermi level between r²SCAN's band edge and HSE06's. The p-type limit lies beyond r²SCAN's own band edge, so such a state could pin the Fermi level sooner. One of the runs for O on Mg (4−) gave no usable energy, so a cheaper form may have been missed.", "A self-trapped hole in the perfect crystal, which isn't counted here, costs nothing with the Fermi level 0.87 eV above the valence-band top, so by this method it pins the Fermi level there first.", "The remaining notes are on the crystal's structure and ground state.", "Learned potentials relaxed some other structures of this formula and put them higher, and DFT didn't calculate them, so one may still be lower."]}, "run_times": {"this_property": ["Our DFT code, r²SCAN single point (10 atoms, 100 k-points): 6 s on 4 vCPUs (AMD EPYC).", "Our DFT code, HSE06 single point with band energies (10 atoms, 4×4×4 k-mesh, bands at 4 k-points): 15 s on 16 vCPUs (AMD EPYC).", "Our DFT code, r²SCAN single point with band energies (10 atoms, 200 k-points, bands at 4 k-points): 4 s on 4 vCPUs (AMD EPYC).", "Our DFT code, r²SCAN DFPT Γ-point phonons, permittivity and Born charges with their ground state (10 atoms, 100 k-points, further k-points of its own for the field's response): 9 s on 16 vCPUs (AMD EPYC).", "pydefect, finite-size charge corrections, 110 runs: 2 to 3 s each on 4 vCPUs, summing to 5.3 min.", "Our DFT code, r²SCAN DFPT permittivity and Born charges with their ground state (10 atoms, 100 k-points, further k-points of its own for the field's response): 10 s on 4 vCPUs (AMD EPYC).", "Our DFT code, RPA@r²SCAN dielectric matrix at one q-point with its ground state (10 atoms, 9 k-points, 833 empty bands, 150 eV screening cutoff): 8 s on 4 vCPUs (AMD EPYC).", "Our DFT code, DD-RSH-CAM single point (10 atoms, 4×4×4 k-mesh): 11 s on 16 vCPUs (AMD EPYC).", "Our DFT code, DD-RSH-CAM's screened stand-in single point with band energies (10 atoms, 4×4×4 k-mesh, bands at 4 k-points): 21 s on 16 vCPUs (AMD EPYC).", "Its runs, timed or not, include those on the perfect crystal, and any on an element, but not those behind its hull of competing phases."]}}